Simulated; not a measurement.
{"formula": "Cu2InGaSe4", "space_group": "I-4", "property": "effective masses", "method": {"name": "r²SCAN without spin–orbit coupling or phonons, as the bare bands' conductivity masses, averaged over each edge's carriers at 300 K", "program": "The DFT code and BoltzTraP2 26.3.1"}, "notes": ["A carrier's mass is the harmonic mean over directions.", "The distance to the next band is the least at one k-point, among the states within 0.1 eV of the edge.", "A density-of-states mass gives the effective density of states at 300 K, and can lie under the conductivity mass where a band isn't parabolic.", "Spin–orbit coupling on its heavy atoms can change the masses markedly.", "The remaining notes are on the crystal's structure and ground state.", "r²SCAN puts Cu's and Ag's filled d levels too high, so such a compound's gap is typically 0.6 to 1.1 eV too narrow, and can close."], "caution": "Some of these results are doubtful; see the notes after them.", "values": {"electron_mass_mₑ": 0.065, "electron_masses_by_direction_mₑ": {"in the ab plane": 0.064, "along c": 0.067}, "electron_density_of_states_mass_mₑ": 0.056, "effective_density_of_conduction_states_at_300_K_per_cm3": 3.4e+17, "conduction_bottom_at": "Γ", "distance_to_the_next_conduction_band_eV": 1.78, "hole_mass_mₑ": 0.79, "hole_masses_by_direction_mₑ": {"in the ab plane": 0.81, "along c": 0.77}, "hole_density_of_states_mass_mₑ": 1.6, "effective_density_of_valence_states_at_300_K_per_cm3": 4.9e+19, "valence_top_at": "Γ", "distance_to_the_next_valence_band_eV": 0.0}, "structure": {"cell": {"a": 5.702, "c": 11.4}, "sites": [["Cu", "2a", 0, 0, 0], ["Cu", "2c", 0, 0.5, 0.25], ["In", "2b", 0, 0, 0.5], ["Ga", "2d", 0, 0.5, 0.75], ["Se", "8g", 0.2337, 0.2356, 0.1309]], "relaxed_in": "r²SCAN", "starting_structure": "a calculated one from the Materials Project"}, "ground_state": {"method": "r²SCAN", "program": "dft", "energy_above_hull_meV_per_atom": 4, "magnetic_order": "none"}, "notes_on_the_results": {"notes": ["The gap of these bands, 0.31 eV, is well under HSE06's with spin–orbit coupling, 1.00, so a light band's mass is probably too light."], "on_the_method": {"known_error": "These bands' gap is far from HSE06's, which our tests don't cover, and a light band's mass can then be off by a factor of two or more."}}, "run_times": {"this_property": ["r²SCAN single point with band energies, 2 runs (8 atoms, 128 k-points): 13 s (bands at 1 k-point) and 24 s (bands at 48 k-points) on 4 vCPUs (AMD EPYC).", "r²SCAN single point with band energies, 5 runs (8 atoms, 128 k-points): from 14 s (bands at 226 k-points) to 38 s (bands at 320 k-points) on 16 vCPUs (AMD EPYC), summing to 2.3 min.", "BoltzTraP2, band interpolation and Boltzmann transport (8 atoms, 4 bands, 772 irreducible k-points): 25 s on 4 vCPUs (Intel Xeon).", "Together these used 41 vCPU-minutes."]}}